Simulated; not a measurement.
{"property": "capture of carriers at a defect's level", "host": "α-Al₂O₃", "formula": "Al2O3", "space_group": "R-3c", "defect": "F on a site of O next to a vacancy of Al", "symbol": "F_O–v_Al", "level": "(+1/0)", "series": ["Capture at the levels of F_O–v_Al in α-Al₂O₃", "Capture at the (+1/0) level of F_O in α-Al₂O₃, alone and with a neighbouring defect", "Capture at the (+1/0) level of v_Al in α-Al₂O₃, alone and with a neighbouring defect"], "method": "Every value is calculated by DFT, and not measured, in our plane-wave PAW DFT code. Each is under its method's name: the screened hybrid HSE06; DD-r²SCAN, which is r²SCAN with a share of 1/ε∞ = 0.322 of unscreened exact exchange; the middle-range hybrid HISS; or plain r²SCAN, whose gap is too narrow. The cell has 190 sites, on r²SCAN's lattice, with one mean-value k-point and smooth cutoffs centred on 510 eV (HSE06 and HISS) and 570 eV (DD-r²SCAN and r²SCAN). Each charge's start came from a search of many sites, shapes and spins in r²SCAN and HSE06, on an earlier build. HSE06 relaxed those starts. To find two states that a downhill path joins, one charge's structure is then given the other charge and relaxed. Each method relaxed both states at those spins, and followed each along the line through the minima, with closed shells kept unpolarised. Lower electronic states were searched for at both minima's structures, and not at the other points. The points take a looser SCF tolerance than the default, which moved a test's energy by under 0.2 meV. Where the carrier leaves its orbital on the defect, the difference of the two curves is extended as a straight line. Levels have Kumagai and Oba's correction (Phys. Rev. B 89, 195205), and count from that method's own band edges. The ions beyond the cell are added, as a second vibration that a point charge displaces, to the relaxation energies, Huang–Rhys factors, light, barriers and cross-sections. Cross-sections follow Alkauskas, Yan and Van de Walle (Phys. Rev. B 90, 075202), on each method's anharmonic curves. All take HSE06's electron–phonon coupling with the bands within 26 meV of the edge, uncorrected for the cell's charge, and a point charge's Sommerfeld factor at HSE06's harmonic mean mass. That analysis is by our own code. There is no spin–orbit coupling, dispersion term, vibrational entropy or narrowing of the gap by vibrations.", "lab_check": {"result": "This kind missed most of the marks that were set before it was compared with measurements. Only its levels passed. The figures are HSE06's, mostly for Si, Ge and GaN, and no gate oxide or silicon nitride was checked.", "levels": "Passed in HSE06 and DD-r²SCAN, and missed in the other two. 55 of 57 were found, and missed by 0.13 eV on average (10% of the gap), and by up to 0.67. DD-r²SCAN's missed by 0.13, HISS's by 0.18 and r²SCAN's by 0.28. Differences within a host missed by 0.14 eV, which is 90% of their mean size, though those over 0.2 eV had the right sign in 93% of pairs. The only three in oxides (Ga₂O₃ and ZnO) were all about 0.4 eV too shallow (34 to 71% of their depth). HSE06's gaps of GaN and AlN are 8% too narrow, and the other hybrids' 5 to 16% too wide. Oxides' gaps may be further off.", "relaxation_energies": "Missed. 20 were too large by 0.17 eV on average (53% of the measured mean), as an offset and not a factor, and the other hybrids' were larger still. In GaN about 0.07 eV of that comes from how the measured ones are defined. Changes within a host were good to 28%, and those over 0.1 eV had the right sign in 96% of pairs. Ten phonon energies were 37% too low, largely as they leave out the ions beyond the cell.", "light": "Missed. All 16 energies were too low, by 0.45 eV on average (17%; DD-r²SCAN's missed by 12% and HISS's by 11%) and by up to 1.3 in ZnO, though changes over 0.2 eV within a host all had the right sign. Ten widths in GaN were within 11% on average, but their order was unreliable.", "cross_sections": "Missed badly. 30 of 44 got a value. The 16 that release under three times their relaxation energy were off by a median factor of 10, and by up to 10⁵. The other 14 were off by a median factor of about 6,000, and by up to 10¹⁰ or more, nearly all too low, as were all 7 at attractive centres.", "barriers": "Missed. The cross-sections' own had a value for only 11, which missed by 0.02 eV on average, or as much as their size. Of the 16 classical barriers on the curves, 8 were under 0.1 eV, and the rest were 0.12 to 2.3 eV. So a high barrier or a small cross-section here doesn't show that the real capture is slow."}, "known_error": "A random sample, of 69 levels of 25 defects, was repeated in HSE06 in a cell about twice as large, at one k-point. In gaps over 2 eV the levels moved by 0.3% of the gap on average, the relaxation energies by 1.5% of their mean and the barriers by 5% of theirs. In narrower gaps those were 1.3%, 7% and 27%, the last mostly in a few cases. Cross-sections typically moved under twofold, but at worst by over 10⁵ (in Ge). By the later, fuller set of those repeats, about one in nine distances between the minima, and one in seven Huang–Rhys factors, moved by 10% or more. Searching 26 crossings in all coordinates changed their barriers by about 20% of their mean, and lowered 5 by over 0.1 eV. In a small cell, VASP's HSE06 repeated 172 sums of the two relaxation energies to 0.3% of their mean in the wider gaps, and to 0.5% in the narrower. In one more it ended in another electronic state, and was 55% higher. A barrier that rests on an extended curve is rough. Searching 61 defects again, with three times the random moves, found a lower state at 7 of their 183 stable charges (4%).", "definitions": "Q is the mass-weighted distance along the straight line from the higher charge's minimum (x = 0) to the lower's (x = 1). A charge's relaxation energy is its energy at the other's structure above its own minimum. Its phonon energy is from the cell's curvature along Q about that minimum, and its Huang–Rhys factor counts the phonons in its relaxation. A barrier on the curves is the least classical energy at which the two states meet, with the carrier at its band's edge. Tunnelling or a crossing off the line can make a real activation energy far lower, and a repulsive centre's field adds to it. Marcus's is (released − λ)²/4λ, for the mean relaxation energy λ, where the two are within twofold. A capture is inverted if it releases more than the final charge's relaxation energy. Light's energies are vertical ones, between the level and that band's edge. They're given where they lie in the gap and both charges keep the carrier on the defect, and don't show that it glows. A width is at half height, for a Gaussian. It takes one vibration along the line for all those in the cell, and so is narrower than they would give wherever soft and stiff ones both take part. A cross-section is for direct capture by many phonons alone, into one final structure, and is the coefficient over √(3kT/m), with the density-of-states mass. It leaves out capture through excited or hydrogen-like states, other vibrations, Auger capture and light, so a real one can be far larger. The carrier is taken to be in its band, though many oxides trap holes by themselves. A host's atom between the sites, with an empty site beside it, has sometimes just swung aside by about 1 Å, with its bonds whole. A small v is a vacancy.", "notes_with_values_in_HSE06_unless_they_name_another_method": ["Some of these results are doubtful; see the notes after them."], "band_gap_eV": {"HSE06": 8.11, "DD-r²SCAN": 10.15, "HISS": 9.45, "r²SCAN": 7.15}, "level_above_valence_band_eV": {"HSE06": 1.08, "DD-r²SCAN": 1.75, "HISS": 1.57, "r²SCAN": 0.01}, "distance_between_the_minima_u½Å": {"HSE06": 4.89, "DD-r²SCAN": 4.92, "HISS": 4.94, "r²SCAN": 4.7}, "longest_move_of_an_atom_Å": {"HSE06": 0.93, "DD-r²SCAN": 0.92, "HISS": 0.92, "r²SCAN": 0.9}, "part_of_each_relaxation_energy_from_ions_beyond_the_cell_eV": 0.39, "states": [{"charge": 1, "net_spin_μB": 1, "structure_in_HSE06": "One F lies on a 4-fold site of O, with 3 Al at 1.84 to 2.03 Å. A 6-fold site of Al is empty, 1.94 Å from the F. Of the host's other atoms, these have drawn together: O–O from 2.73 to 1.48 Å. Of the host's other atoms, these have drawn apart: O–Al from 1.97 to 2.94 Å.", "relaxation_is_a_rough_one_from_an_extended_curve_in": "r²SCAN", "relaxation_energy_eV": {"HSE06": 1.22, "DD-r²SCAN": 1.28, "HISS": 1.64, "r²SCAN": 2.23}, "phonon_energy_meV": {"HSE06": 100, "DD-r²SCAN": 111, "HISS": 116, "r²SCAN": 86}, "Huang_Rhys_factor": {"HSE06": 12.0, "DD-r²SCAN": 12.0, "HISS": 14.0, "r²SCAN": 25.0}}, {"charge": 0, "net_spin_μB": 2, "structure_in_HSE06": "One F lies on a 4-fold site of O, with 3 Al at 1.85 to 2.06 Å. A 6-fold site of Al is empty, 1.94 Å from the F.", "relaxation_energy_eV": {"HSE06": 4.99, "DD-r²SCAN": 5.71, "HISS": 5.82, "r²SCAN": 4.48}, "phonon_energy_meV": {"HSE06": 51, "DD-r²SCAN": 52, "HISS": 52, "r²SCAN": 49}, "Huang_Rhys_factor": {"HSE06": 94.0, "DD-r²SCAN": 110.0, "HISS": 110.0, "r²SCAN": 86.0}}], "electron_capture": {"reaction": "F_O–v_Al(+1) + e⁻ → F_O–v_Al(0)", "centre": "attractive", "energy_released_eV": {"HSE06": 7.03, "DD-r²SCAN": 8.4, "HISS": 7.88, "r²SCAN": 7.14}, "barrier_rests_on_an_extended_curve_in": "HSE06, HISS and r²SCAN", "barrier_on_the_curves_eV": {"DD-r²SCAN": "not found, as the level stops moving", "r²SCAN": "0.6 to 1.1, by where the extension begins"}, "emitted_light_eV": {"HSE06": 2.04, "DD-r²SCAN": 2.69, "HISS": 2.05, "r²SCAN": 2.66}, "its_width_at_0_K_eV": {"HSE06": 1.23, "DD-r²SCAN": 1.24, "HISS": 1.24, "r²SCAN": 1.28}, "absorbed_light_that_frees_the_carrier_eV": {"DD-r²SCAN": 9.68}, "doubts_on_the_cross_section": "In HSE06 and HISS the curves cross close to the minimum at which the coupling was taken, where a coupling that is linear in the move vanishes, so the cross-section may be off tenfold or more, mostly by being too small. An attractive centre often captures much faster through its hydrogen-like states.", "direct_multiphonon_cross_section_at_300_K_cm²": {"HSE06": 4.5e-16, "HISS": 5.1e-16}, "its_range_among_the_hybrids_in_decades": 0.1, "in_HSE06": {"coupling_eV_per_u½Å": 0.4, "coupling_taken_at": "F_O–v_Al(+1)", "Sommerfeld_factor_at_300_K": 10.0, "coefficient_at_300_K_cm³_per_s": 8.4e-09, "cross_section_cm²": {"150 K": 7.5e-16, "450 K": 4.5e-16}, "its_activation_energy_near_300_K_eV": -0.01}}, "hole_capture": {"reaction": "F_O–v_Al(0) + h⁺ → F_O–v_Al(+1)", "centre": "neutral", "energy_released_eV": {"HSE06": 1.08, "DD-r²SCAN": 1.75, "HISS": 1.57, "r²SCAN": 0.01}, "barrier_rests_on_an_extended_curve_in": "HSE06, DD-r²SCAN and HISS", "barrier_on_the_curves_eV": {"HSE06": "0.7 to 1.0, by where the extension begins", "r²SCAN": "not found, as the level stops moving"}, "emitted_light_eV": {"DD-r²SCAN": 0.47}, "absorbed_light_that_frees_the_carrier_eV": {"HSE06": 6.08, "DD-r²SCAN": 7.46, "HISS": 7.39, "r²SCAN": 4.5}, "direct_multiphonon_cross_section_at_300_K_cm²": {"DD-r²SCAN": "under 1e-24", "HISS": "under 1e-24"}, "in_HSE06": {"coupling_eV_per_u½Å": 0.023, "coupling_taken_at": "F_O–v_Al(+1)", "Sommerfeld_factor_at_300_K": 1.0}}, "agreement_between_methods": {"the_level_lies": {"in the gap's lower half": "HSE06, DD-r²SCAN, HISS and r²SCAN"}, "the_electron's_capture_is": {"inverted": "HSE06, DD-r²SCAN, HISS and r²SCAN"}, "the_hole's_capture_is": {"not inverted": "HSE06, HISS and r²SCAN", "inverted": "DD-r²SCAN"}, "range_of_λ_among_the_hybrids_as_percent_of_its_mean": 18}, "atoms_in_HSE06": {"orbital_that_takes_the_carrier": "By Löwdin's projections at x = 0.38 and one k-point, which can make like atoms differ, it has 76% on O1 (mostly p) and 10% on O2 (mostly p), and 1% on the half of the atoms that is furthest from the defect.", "bonds_and_near_distances_that_change_most_Å_from_+1_to_0": ["O1–O2 1.476 → 2.908", "O1–Al8 2.940 → 1.932", "O3–O1 3.400 → 4.111", "O1–O4 2.704 → 3.259", "Al4–O2 2.315 → 1.856", "O5–O1 2.572 → 2.820", "Al6–O2 1.959 → 1.757", "Al5–O1 2.089 → 1.941", "Al7–O2 1.921 → 1.778"], "shortest_distances_between_a_vacancy's_neighbours_Å": ["O–O 1.48 → 2.91 (2.73 in the perfect crystal)", "O–O 2.62 → 2.67 (2.53 in the perfect crystal)", "O–O 2.64 → 2.67 (2.53 in the perfect crystal)", "O–O 2.57 → 2.82 (2.62 in the perfect crystal)", "O–O 2.68 → 2.81 (2.62 in the perfect crystal)", "O–O 2.82 → 2.68 (2.53 in the perfect crystal)"], "columns": "atom | place at x = 0, in Å from the defect's middle | move to x = 1, in Å | moments at x = 0 and 1, in μB | Bader charges likewise", "nearest_atoms": ["F1 | -0.40 0.77 0.44 | -0.01 -0.01 0.01 | 0.00 0.00 | -0.93 -0.93", "O1 | 0.02 -2.23 -0.22 | -0.67 -0.10 0.63 | 0.02 0.73 | -0.81 -1.05", "O2 | 0.90 -2.25 -1.40 | 0.26 0.14 -0.45 | 0.00 0.03 | -0.94 -1.69", "Al1 | -2.02 0.60 1.28 | -0.03 -0.01 0.00 | 0.00 0.00 | 2.60 2.60", "Al2 | 0.41 2.04 1.75 | -0.01 0.00 0.00 | 0.00 0.00 | 2.59 2.59", "Al3 | 0.44 1.92 -1.00 | 0.01 0.01 0.00 | 0.00 0.00 | 2.59 2.59", "O3 | 1.14 0.53 -1.85 | 0.03 0.04 -0.01 | 0.01 0.01 | -1.69 -1.69", "O4 | 2.28 -0.91 0.46 | 0.00 0.02 -0.05 | 0.73 0.73 | -1.04 -1.05", "O5 | -1.18 -0.73 -1.93 | 0.03 -0.02 0.07 | 0.00 0.01 | -1.70 -1.70", "Al4 | 0.30 -0.66 -2.98 | 0.09 -0.10 0.10 | 0.00 0.00 | 2.59 2.59", "Al5 | -1.90 -2.07 -1.03 | -0.04 0.01 0.03 | 0.00 0.01 | 2.59 2.59", "Al6 | 2.78 -2.19 -0.86 | -0.09 0.05 -0.14 | 0.01 0.01 | 2.59 2.59", "Al7 | 0.34 -3.61 -2.64 | 0.06 0.09 0.01 | 0.00 0.00 | 2.58 2.59", "Al8 | -2.11 -2.14 1.81 | 0.09 -0.01 -0.04 | 0.00 0.01 | 2.58 2.59", "O6 | -2.61 -3.34 0.41 | -0.06 -0.05 -0.01 | 0.00 0.13 | -1.72 -1.62"]}, "curves_in_HSE06": {"columns": "x | Q in u½Å | the cell's energy in eV above its own minimum, of F_O–v_Al(+1) | of F_O–v_Al(0). Brackets mark a point that the curve leaves out, as one charge's electrons are changing their state there or before it, and a dash one that wasn't obtained.", "points": ["-0.25 | -1.20 | 2.646 | –", "-0.19 | -0.94 | 1.431 | (7.711)", "-0.14 | -0.66 | 0.623 | (6.826)", "-0.10 | -0.48 | 0.297 | (6.251)", "0.00 | 0.00 | 0.000 | 4.599", "0.12 | 0.61 | 0.268 | 2.909", "0.25 | 1.22 | 0.784 | 1.855", "0.38 | 1.83 | 1.074 | 1.217", "0.50 | 2.44 | (1.048) | 0.826", "0.62 | 3.05 | (0.945) | 0.568", "0.75 | 3.67 | (0.869) | 0.319", "0.88 | 4.28 | (0.804) | 0.093", "1.00 | 4.89 | (0.823) | 0.000", "1.16 | 5.66 | (1.117) | 0.211", "1.26 | 6.15 | (1.587) | 0.649", "1.36 | 6.64 | (2.426) | 1.461", "1.45 | 7.08 | (3.660) | 2.674"]}, "repeats": {"HSE06_in_80_sites_at_one_k_point": {"note": "A relaxation energy is a rough one, from an extended curve.", "level_above_valence_band_eV": 1.11, "distance_u½Å": 4.94, "relaxation_energies_eV": [1.35, 5.0], "barriers_eV": {"hole": 0.02}}}, "host_crystal": {"primitive_cell_Å": ["-4.7596 0.0000 0.0000", "2.3798 -4.1219 0.0000", "-2.3798 1.3740 4.3321"], "supercell_matrix": [[-2, -3, -1], [0, 2, -1], [3, 0, -1]], "nearest_image_Å": 12.7, "means_over_directions_in_r²SCAN": {"optical_permittivity": 3.1, "static_permittivity": 10.1, "mean_longitudinal_optical_phonon_meV": 108}, "masses_of_one_band_and_valley_in_HSE06": {"electron": {"density_of_states": 0.38, "harmonic_mean": 0.38}, "hole": {"density_of_states": 2.1, "harmonic_mean": 0.9}}}, "notes_on_the_results": {"notes_with_values_in_HSE06_unless_they_name_another_method": ["In r²SCAN the search's lowest F_O–v_Al(+1) had a net spin of 3 μB, but that method's values here are at HSE06's spin.", "At the other charge's structure F_O–v_Al(0) has a lower electronic state than the one whose values are given: by 3.23 eV in HSE06 (net spin 0 μB), 3.85 eV in HISS (net spin 0 μB) and 2.65 eV in r²SCAN (net spin 0 μB).", "In HSE06, DD-r²SCAN and r²SCAN the carrier changes its orbital on the defect between the minima. The curves keep to one orbital, so barriers beyond that change are less sure.", "In HSE06, DD-r²SCAN, HISS and r²SCAN an atom moves by over 0.6 Å, so one straight vibration describes the change only roughly.", "In DD-r²SCAN the level stops moving along the line before it reaches the conduction band. An excited state, which an extended curve may follow, or other motions could still take it there, so this doesn't show that electrons are captured slowly.", "In HISS the curves leave out one or more points at or between the minima, from where the energy or slope breaks from their trend, so barriers beyond that are less sure.", "In r²SCAN the level stops moving along the line before it reaches the valence band. An excited state, which an extended curve may follow, or other motions could still take it there, so this doesn't show that holes are captured slowly.", "In r²SCAN the range of the electron's barrier includes an extension from a point at which two orbitals seem to mix, which tends to be too high."]}, "run_times": ["HSE06 relaxation and search for lower electronic states in our DFT code, 3 runs (189 atoms): 22 to 40 s each on one H100.", "HSE06 in our DFT code: both charges' relaxations, the points of both curves, and the searches for lower electronic states, 2 runs (79 to 189 atoms): 150 to 333 s each on one H100.", "HSE06 relaxation of the perfect supercell, and band edges in the primitive cell, in our DFT code, 2 runs (80 to 190 atoms): 9 to 22 s each on one H200.", "HSE06 electron–phonon couplings with the band edges in our DFT code (189 atoms): 80 s on one H100.", "DD-r²SCAN in our DFT code: both charges' relaxations, the points of both curves, and the searches for lower electronic states (189 atoms): 477 s on one H100.", "DD-r²SCAN relaxation of the perfect supercell, and band edges in the primitive cell, in our DFT code (190 atoms): 15 s on one H100.", "HISS in our DFT code: both charges' relaxations, the points of both curves, and the searches for lower electronic states (189 atoms): 375 s on one H100.", "HISS relaxation of the perfect supercell, and band edges in the primitive cell, in our DFT code (190 atoms): 28 s on one H200.", "r²SCAN in our DFT code: both charges' relaxations, the points of both curves, and the searches for lower electronic states (189 atoms): 1,543 s on 32 vCPUs (AMD EPYC 9755).", "r²SCAN relaxation of the perfect supercell, and band edges in the primitive cell, in our DFT code (190 atoms): 20 s on 32 vCPUs (Intel Xeon)."]}